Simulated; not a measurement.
{"formula": "Hf3Pd3Sb4", "space_group": "I-43d", "property": "relaxed structure and formation energy", "method": {"name": "r²SCAN", "program": "dft", "known_error": "On compounds other than oxides and halides in our tests, it missed measured formation enthalpies by 0.06 eV per atom and volumes by 1.6% on average. Its competing phases and elements may have used any of our builds. Put on one zero, their energies agreed within 0.13 meV per atom in nine of ten, but about one magnetic run in fifty ended in another state."}, "notes": ["A learned potential took the relaxation's first steps, and DFT finished it. No distortion of lower symmetry was looked for, except any that an order of spins or orbitals brings, so the crystal may be unstable against one.", "The values with spin–orbit coupling rest on a further run, with no atom moved. All the others leave it out.", "The hull is built from a list of measured and predicted phases of these elements, in the same method. Most of those were relaxed by a learned potential and then loosely by DFT, which in a few left the potential's cell as it was.", "In our tests the cohesive energies of 22 transition metals missed by 0.4 eV per atom on average, and a compound carries its elements' errors in proportion.", "The formation energy is relative to hcp Hf, fcc Pd (ferromagnetic in r²SCAN, unlike the real metal; the moments lower that metal by about 10 meV per Pd atom) and rhombohedral Sb.", "Our list of phases has no other structure of this formula, so none was compared."], "caution": "Some of these results are doubtful; see the notes after them.", "values": {"formation_energy_eV_per_atom": -0.629, "energy_above_hull_meV_per_atom": 91, "cohesive_energy_eV_per_atom": 4.79, "band_gap_eV": 0.81, "gap_is_direct": false, "least_direct_gap_eV": 1.06, "density_g_per_cm3": 10.82, "volume_Å3_per_atom": 20.6, "magnetic_order": "none", "formation_energy_with_spin_orbit_eV_per_atom": -0.623, "band_gap_with_spin_orbit_eV": 0.79, "least_direct_gap_with_spin_orbit_eV": 0.97, "dimensions_of_bonding": 3, "is_polar": false, "nearest_neighbours_Å": {"Pd–Sb": 2.65, "Hf–Pd": 2.87}, "neighbours": {"Hf": "4 Pd at 2.87 Å and 8 Sb (4 at 3.18 and 4 at 3.31 Å)", "Pd": "4 Sb at 2.65 Å and 4 Hf at 2.87 Å", "Sb": "3 Pd at 2.65 Å and 6 Hf (3 at 3.18 and 3 at 3.31 Å)"}, "shortest_distances_of_other_pairs_Å": {"Sb–Sb": 3.44}, "lowest_mixture_of_other_formulas": [{"formula": "Hf3Pd4Sb4", "space_group": "I-42m", "share_of_atoms": 0.825, "formation_energy_eV_per_atom": -0.753, "structure_is_from": "OQMD"}, {"formula": "HfSb", "space_group": "Cmcm", "share_of_atoms": 0.087, "formation_energy_eV_per_atom": -0.624, "structure_is_from": "the Materials Project"}, {"formula": "Hf5Sb9", "space_group": "P4/n", "share_of_atoms": 0.087, "formation_energy_eV_per_atom": -0.498, "structure_is_from": "the Materials Project"}], "energy_above_that_mixture_meV_per_atom": 91}, "structure": {"cell": {"a": 9.375}, "sites": [["Hf", "12a", 0.375, 0, 0.25], ["Pd", "12b", 0.875, 0, 0.25], ["Sb", "16c", 0.09, 0.09, 0.09]], "relaxed_in": "r²SCAN", "before_relaxation": {"source": "a calculated one from the Alexandria database", "space_group": "I-43d", "cell": {"a": 9.413}, "sites": [["Hf", "12a", 0.375, 0, 0.25], ["Pd", "12b", 0.875, 0, 0.25], ["Sb", "16c", 0.0918, 0.0918, 0.0918]]}}, "notes_on_the_results": {"notes": ["No moments survive from a start with parallel spins.", "The band gap is indirect, from a point near k = (0.36, 0.36, 0) to Γ. The least direct gap lies at a point near k = (0.29, 0, 0). Here k is in the reciprocal axes of the conventional cell.", "Without spin–orbit coupling, a narrow gap in r²SCAN of a compound of Sb, Te, Hg or Tl can be too wide as well as too narrow."]}, "run_times": {"relaxation_and_ground_state": ["The learned potential PET-MAD, first guess at the structure, which DFT may not use (20 atoms): 12 s on 4 vCPUs (Intel Xeon).", "r²SCAN single point, 4 runs (20 atoms): from 23 s (3×3×3 k-mesh) to 48 s (128 k-points) on 4 vCPUs (Intel Xeon), summing to 2.5 min.", "r²SCAN relaxation (20 atoms, 4×4×4 k-mesh, 4 steps): 5 s on 16 vCPUs (AMD EPYC).", "r²SCAN single point with band energies (20 atoms, 4×4×4 k-mesh, bands at 33 k-points): 29 s on 16 vCPUs (Intel Xeon).", "r²SCAN single point with band energies, 2 runs (20 atoms, 4×4×4 k-mesh): 31 s (bands at 9 k-points) and 60 s (bands at 18 k-points) on 4 vCPUs (Intel Xeon).", "r²SCAN+SOC single point with band energies, 2 runs (20 atoms, 3×3×3 k-mesh, bands at 11 k-points): 39 to 48 s each on 16 vCPUs (Intel Xeon).", "Together these used 49 vCPU-minutes."]}}